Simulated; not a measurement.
{"formula": "Sr3GeS4", "space_group": "Pmmm", "property": "refractive index and optical absorption", "method": {"name": "r²SCAN+rVV10 by independent particles, moved to HSE06's gap, without excitons, local fields, phonons or spin–orbit coupling", "program": "dft", "known_error": "In our tests on 54 crystals with direct gaps over 1.2 eV, it missed the refractive index measured below the gap by 3% on average, while Abbe numbers were about a quarter too high, and absorption near the edge was often only half the measured."}, "notes": ["The onsets share the error of HSE06's gap. In our tests on 150 semiconductors to which it gave 1 to 4 eV, HSE06 missed the measured gap by 0.3 eV on average, and was up to about 1 eV too narrow in ionic ones.", "Coordinates of k are in the reciprocal axes of the conventional cell.", "The remaining notes are on the crystal's structure and ground state.", "The gap in r²SCAN+rVV10 is typically 20 to 30% too narrow, by our tests."], "caution": "The crystal's structure or ground state is in some doubt; see the notes after the results.", "structure": {"cell": {"a": 4.161, "b": 5.894, "c": 8.33}, "sites": [["Sr", "1a", 0, 0, 0], ["Sr", "2t", 0.5, 0.5, 0.2558], ["Ge", "1c", 0, 0, 0.5], ["S", "1e", 0, 0.5, 0], ["S", "1g", 0, 0.5, 0.5], ["S", "2s", 0.5, 0, 0.2657]], "relaxed_in": "r²SCAN+rVV10", "starting_structure": "a guess, made by putting other elements into another crystal's structure, and relaxing or resizing it with learned potentials"}, "values": {"refractive_index_at_long_wavelengths": 2.54, "electronic_permittivity": 6.43, "refractive_index_at_589_nm": 2.95, "refractive_index_at_589_nm_by_polarisation": {"along a": 2.65, "along b": 3.53, "along c": 2.58}, "birefringence_at_long_wavelengths": 0.298, "birefringence_at_589_nm": 0.946, "abbe_number": null, "onset_of_direct_absorption_at_1_per_μm_eV": 2.35, "onset_above_band_gap_eV": 0.1, "onset_of_direct_absorption_at_10_per_μm_eV": 2.37, "direct_absorption_at_589_nm_per_μm": 0, "efficiency_of_an_ideal_solar_cell_0.5_μm_thick_by_direct_absorption_percent": 14.7}, "ground_state": {"method": "r²SCAN+rVV10", "program": "dft", "energy_above_hull_meV_per_atom": 120, "magnetic_order": "none"}, "notes_on_the_results": {"notes": ["Every transition is moved up by 0.45 eV, which makes the least direct gap 2.35 eV, as in HSE06. The band gap in HSE06 is 2.25 eV, and without phonons nothing is absorbed between the two.", "The transition across r²SCAN+rVV10's least direct gap, at the zone-boundary point k = (0.5, 0.5, 0.5), is allowed: its Kane energy 2|p|²/m is 5.37 eV, as a mean over polarisations (0.00 along a, 16 along b and 0.00 along c).", "Some polarisation reaches 1 per μm at 2.35 eV, and at 3.27 eV all of them do, a spread of 0.93 eV. By axis, it is first reached at 3.27 eV along a, 2.35 eV along b and 2.94 eV along c.", "Up to 9 eV, the mean ε₂, smoothed by 0.1 eV, has peaks of 5.3 at 2.6 eV, 10 at 4.9 eV and 5.1 at 8.3 eV.", "The mean index rises by 0.2117 from 656 to 486 nm, for an Abbe number of 9.2, which doesn't count, since the crystal absorbs at or near those wavelengths.", "Sunlight (AM1.5G) offers 9.8 mA/cm² above the band gap of 2.25 eV, of which a film 500 nm thick on a mirror, with no reflection at its front, absorbs 8.2 by direct transitions. With only the radiative loss of a perfect absorber with that gap, a film's efficiency would be 14.7%.", "The remaining notes are on the crystal's structure and ground state.", "Another structure of this formula, one from Alexandria in space group Pmn2_1, lies 63 meV per atom below the crystal."]}, "run_times": {"this_property": ["HSE06 single point with band energies (8 atoms, 64 k-points, bands at 2 k-points): 12 s on 16 vCPUs (AMD EPYC).", "r²SCAN+rVV10 single point with independent-particle optics (8 atoms, 90 k-points, 45-point k-mesh for the optics, 87 bands, k·p interpolation between the k-points): 41 s on 4 vCPUs (AMD EPYC).", "r²SCAN+rVV10 single point with independent-particle optics (8 atoms, 90 k-points, 1 k-point for the optics, 30 empty bands): 14 s on 4 vCPUs (AMD EPYC).", "Together these used 6.9 vCPU-minutes."]}}